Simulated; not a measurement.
{"series": "Metals at charge 0 in amorphous Ta₃N₅", "what_changes": "the metal", "about": "These values are gathered from the members' own records, and the series may have further members that aren't given here. A pair of members is compared in the methods that have both. The methods disagree on it if two put it in opposite orders, each by more than any stated margin, and it's otherwise too close to tell if one is within that margin. Signs are counted likewise. A percentage is null where the mean size is within the margin. Agreement between methods doesn't show that they're right.", "quantities": [{"quantity": "the barrier to moving 10 Å from the lowest site, in eV", "methods_and_checks": ["Plane-wave PAW DFT, at Γ, as means over one to four periodic amorphous cells. The cells were quenched by a learned potential, or built by bond switching with an assumed chemistry and annealed by one, and then relaxed by DFT. r²SCAN found the structures. The other methods are single points at its lowest sites and its one or two highest tops, and may themselves prefer others. DD-PBE0 is PBE0 with 1/ε∞ of exact exchange. The guest is one added atom, and a charge is the whole cell's. The barriers missed their check, as singly charged ions' barriers in SiO₂ and As₂Se₃ were about a quarter too low, and most other films and charges are unchecked. Cells scatter by about 20%, and barriers over 2.8 eV are usually too high, as lower chains are missed."], "members": [{"member": "Co", "note": "r²SCAN's cells give 1.32 and 1.57. Some have doubts on their state or path.", "r²SCAN": 1.44, "r²SCAN+rVV10": 1.46, "PBEsol": 1.4, "HSE06": 1.44, "DD-PBE0": 1.37}, {"member": "Ni", "note": "r²SCAN's cells give 1.29 and 1.83. Some have doubts on their state or path.", "r²SCAN": 1.56, "r²SCAN+rVV10": 1.58, "PBEsol": 1.45, "HSE06": 1.69, "DD-PBE0": 1.53}, {"member": "Mo", "note": "r²SCAN's cells give 3.49 and 3.71. Some have doubts on their state or path.", "r²SCAN": 3.6, "r²SCAN+rVV10": 3.66, "PBEsol": 3.62, "HSE06": 3.66, "DD-PBE0": 3.72}, {"member": "Ru", "note": "r²SCAN's cells give 2.16 and 3.00. Some have doubts on their state or path.", "r²SCAN": 2.58, "r²SCAN+rVV10": 2.63, "PBEsol": 2.64, "HSE06": 2.67, "DD-PBE0": 2.72}], "agreement": {"margin": 0.15, "all methods": {"on_each_member's_sign": {"agree": 4, "disagree": 0}, "on_each_pair's_order": {"agree": 5, "disagree": 0, "too_close_to_tell": 1}}, "r²SCAN+rVV10 against r²SCAN": {"on_each_member's_sign": {"agree": 4, "disagree": 0}, "on_each_pair's_order": {"agree": 5, "disagree": 0, "too_close_to_tell": 1}, "mean_difference": 0.0375, "mean_absolute_difference_as_percent_of_the_mean_size": 1.6, "mean_absolute_difference_in_changes_between_members_as_percent_of_their_mean_size": 2.0}, "PBEsol against r²SCAN": {"on_each_member's_sign": {"agree": 4, "disagree": 0}, "on_each_pair's_order": {"agree": 5, "disagree": 0, "too_close_to_tell": 1}, "mean_difference": -0.0175, "mean_absolute_difference_as_percent_of_the_mean_size": 2.5, "mean_absolute_difference_in_changes_between_members_as_percent_of_their_mean_size": 7.6}, "HSE06 against r²SCAN": {"on_each_member's_sign": {"agree": 4, "disagree": 0}, "on_each_pair's_order": {"agree": 5, "disagree": 0, "too_close_to_tell": 1}, "mean_difference": 0.07, "mean_absolute_difference_as_percent_of_the_mean_size": 3.1, "mean_absolute_difference_in_changes_between_members_as_percent_of_their_mean_size": 5.6}, "DD-PBE0 against r²SCAN": {"on_each_member's_sign": {"agree": 4, "disagree": 0}, "on_each_pair's_order": {"agree": 5, "disagree": 0, "too_close_to_tell": 1}, "mean_difference": 0.04, "mean_absolute_difference_as_percent_of_the_mean_size": 3.9, "mean_absolute_difference_in_changes_between_members_as_percent_of_their_mean_size": 10.4}}}]}